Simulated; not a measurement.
{"formula": "CaYGa3", "space_group": "Cmcm", "property": "electric field gradients and quadrupole couplings", "method": {"name": "r²SCAN", "program": "dft", "known_error": "In our tests on 74 crystals, 83 quadrupole couplings of various elements lay typically 10% from the measured ones, and within 25% four times in five, though small ones can be far off."}, "notes": ["The gradients are for atoms at rest. Vzz is the tensor's principal value of largest size. A coupling is the size of eQVzz/h, for the isotope's tabulated quadrupole moment Q (Stone, IAEA, INDC(NDS)-0833, 2021). A site's number counts its element's sites in the structure's order."], "caution": "Some of these results are doubtful; see the notes after them.", "values": {"sites": {"Ca": {"Vzz_1e21_V_per_m2": 0.63, "asymmetry": 0.79, "isotope": "43Ca", "quadrupole_coupling_size_MHz": 0.619, "highest_NQR_line_MHz": 0.124}, "Y": {"Vzz_1e21_V_per_m2": 1.27, "asymmetry": 0.74}, "Ga1": {"Vzz_1e21_V_per_m2": 4.16, "asymmetry": 0.24, "Vzz_axis": "along a", "isotope": "69Ga", "quadrupole_coupling_size_MHz": 17.2, "highest_NQR_line_MHz": 8.69}, "Ga2": {"Vzz_1e21_V_per_m2": 1.29, "asymmetry": 0.51, "Vzz_axis": "along a", "isotope": "69Ga", "quadrupole_coupling_size_MHz": 5.32, "highest_NQR_line_MHz": 2.77}, "Ga3": {"Vzz_1e21_V_per_m2": 1.61, "asymmetry": 0.73, "Vzz_axis": "along a", "isotope": "69Ga", "quadrupole_coupling_size_MHz": 6.65, "highest_NQR_line_MHz": 3.61}}}, "structure": {"cell": {"a": 4.205, "b": 25.966, "c": 4.185}, "sites": [["Ca", "4c", 0, 0.2034, 0.25], ["Y", "4c", 0, 0.9302, 0.25], ["Ga", "4c", 0, 0.3316, 0.25], ["Ga", "4c", 0, 0.5235, 0.25], ["Ga", "4c", 0, 0.6166, 0.25]], "relaxed_in": "r²SCAN", "starting_structure": "a calculated one from the Alexandria database"}, "ground_state": {"method": "r²SCAN", "program": "dft", "energy_above_hull_meV_per_atom": 2, "magnetic_order": "none"}, "notes_on_the_results": {"notes": ["By Löwdin's projections, Ga1's p orbital along the axis of Vzz holds 0.85 electrons, and the two across it 0.87 each on average; Ga2's p orbital along the axis of Vzz holds 0.89 electrons, and the two across it 0.79 each on average; Ga3's p orbital along the axis of Vzz holds 0.89 electrons, and the two across it 0.79 each on average. These counts move charge from anions to cations, so they compare only between sites with like neighbours, and to about 0.03 electron. In our tests an imbalance of under 0.2 electron followed the gradient poorly.", "At Ca and Y, a coarser mesh of k-points may change the gradient by up to a quarter, or by 0.04 × 10²¹ V/m² where it is small."]}, "run_times": {"this_property": ["r²SCAN single point with electric field gradients, 2 runs (10 atoms): 17 s (810 k-points) and 30 s (1,760 k-points) on 16 vCPUs (AMD EPYC).", "r²SCAN single point (10 atoms, 384 k-points): 49 s on 4 vCPUs (AMD EPYC).", "Together these used 16 vCPU-minutes."]}}